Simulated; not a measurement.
{"formula": "NaNO2", "space_group": "Imm2", "property": "relaxed structure and ground state", "method": {"name": "optB88-vdW", "program": "VASP 6.6.1", "in_general": "The crystal is relaxed with density functional theory in VASP, a plane-wave PAW code, using optB88-vdW, a nonlocal van der Waals functional, with spin. DFT starts from a learned potential's guess (PET-MAD or PET-OMat) where that lies near the starting structure, and from the starting structure too where the guess goes far. A few collinear magnetic orders are tried wherever a moment survives, and the relaxation keeps the starting symmetry unless such an order lowers it. All this is at 0 K, for perfectly ordered crystals, without zero-point energy, spin–orbit coupling or a Hubbard U. VASP gives the energies, forces and stresses, and our own optimiser moves the atoms and the cell, with the stress corrected for the finite cutoff."}, "values": {"volume_Å3_per_atom": 13.08, "density_g_per_cm3": 2.19, "formation_energy_eV_per_atom": -1.02, "band_gap_eV": 2.43, "least_direct_gap_eV": 2.6, "magnetic_order": "none"}, "structure": {"cell": {"a": 3.491, "b": 5.425, "c": 5.526}, "sites": [["Na", "2a", 0, 0, 0], ["N", "2a", 0, 0, 0.4631], ["O", "4d", 0, 0.1965, 0.588]], "relaxed_in": "optB88-vdW", "starting_structure": "a measured one from the Crystallography Open Database", "before_relaxation": {"space_group": "Imm2", "cell": {"a": 3.502, "b": 5.379, "c": 5.521}, "sites": [["Na", "2a", 0, 0, 0], ["N", "2a", 0, 0, 0.4656], ["O", "4d", 0, 0.1965, 0.5883]]}}, "measured": ["Measured at 30 K: a = 3.502 Å, b = 5.379 Å and c = 5.521 Å (Gohda et al., Acta Crystallographica B, 2000; COD 2101996). The relaxed volume is 0.6% larger. In the measured cell, the relaxed fractional coordinates put every atom within 0.01 Å of its measured place."], "notes_on_the_results": {"notes": ["Relaxed NaNO₂: space group Imm2, 4 atoms in the primitive cell, 13.08 Å³ per atom, 2.19 g/cm³", "Neighbours: Na has 6 O (4 at 2.45 and 2 at 2.51 Å) and 1 N at 2.56 Å [1 more N at 2.97 Å]. N has 2 O at 1.27 Å (114° apart) and 1 Na at 2.56 Å. O has 1 N at 1.27 Å and 3 Na (2 at 2.45 and 1 at 2.51 Å). The shortest Na–Na distance is 3.49 Å.", "Formation energy: −1.020 eV per atom, from bcc Na (space group Im-3m), N₂ molecules and O₂ molecules.", "Magnetism: no moments survive from a start with parallel spins.", "Band gap (optB88-vdW): 2.43 eV, indirect, from the zone-boundary point k = (0.5, 0.5, 0.5) to a point near k = (0.44, 0, 0). The least direct gap is 2.60 eV, at a point near k = (0.47, 0, 0.03). Here k is in the reciprocal axes of the conventional cell."]}, "run_times": {"this_calculation": ["The learned potential PET-MAD, first guess at the structure, which DFT may not use (4 atoms): 13 s on 4 vCPUs (Intel Xeon).", "VASP, optB88-vdW single point, 2 runs (4 atoms): 15 s (96 k-points, spin-polarised, light settings) and 18 s (384 k-points) on 16 vCPUs.", "The learned potential PET-OMat, finite-difference Hessian to precondition DFT's relaxation (4 atoms): 10 s on 4 vCPUs (AMD EPYC).", "VASP, optB88-vdW relaxation (4 atoms, 96 k-points, 3 steps): 23 s on 16 vCPUs (AMD EPYC).", "VASP, optB88-vdW single point with band energies (4 atoms, 180 k-points, bands at 247 k-points): 32 s on 16 vCPUs (AMD EPYC).", "Together these used 25 vCPU-minutes."]}}